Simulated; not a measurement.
{"formula": "Ta3MoFe2", "space_group": "P4/mmm", "property": "magnetic ground state among collinear orders", "method": {"name": "r²SCAN", "program": "dft", "known_error": "On metals of V to Ni other than oxides and halides in our tests, it told rightly whether a magnet has a net moment or is an antiferromagnet in 82 of 96, made strong magnets' net moments 14% too large on average, and gave moments to 13 of 22 that have no magnetic order. Its competing phases and elements may have used any of our builds. Put on one zero, their energies agreed within 0.13 meV per atom in nine of ten, but about one magnetic run in fifty ended in another state."}, "notes": ["The moments are spins alone, and a site's is that within a sphere whose radius is about 0.4 of its atom's shortest bond.", "A label such as Ta2 counts that element's sites, in the structure's order.", "The values with spin–orbit coupling rest on a further run, with no atom moved and the spins started along c. All the others leave it out.", "r²SCAN puts the magnetic metals Cr, Fe and Co too low in energy beside many of their compounds, so one that has been made can seem unstable, most of all where that element is among its competing phases.", "Plain r²SCAN's moments in the antiferromagnetic metals that we tested were about right where the measured ones are large, but 1 to 2 μB too high where those are about 2 μB or less. Plain r²SCAN also gives moments, small or large, to many metals that have no magnetic order."], "caution": "Some of these results are doubtful; see the notes after them.", "structure": {"cell": {"a": 3.142, "c": 9.206}, "sites": [["Ta", "1a", 0, 0, 0], ["Ta", "2g", 0, 0, 0.327], ["Mo", "1d", 0.5, 0.5, 0.5], ["Fe", "2h", 0.5, 0.5, 0.1588]], "relaxed_in": "r²SCAN", "starting_structure": "a calculated one from the Alexandria database"}, "values": {"magnetic_order": "antiferromagnetic", "kind_of_order_is_decided_in_this_method": true, "net_moment_μB_per_formula_unit": 0.0, "site_moments_μB": {"Ta2": [0.16, -0.16], "Mo": [0.08, -0.08], "Fe": [1.6, -1.6]}, "with_spin_orbit": {"sizes_of_spin_moments_μB": {"Ta": {"from": 0.0, "to": 0.16}, "Fe": 1.61}}, "without_it_on_the_same_k_points": {"sizes_of_spin_moments_μB": {"Ta": {"from": 0.0, "to": 0.17}, "Fe": 1.6}}, "list_of_orders": [{"order": "parallel spins", "energy_meV_per_magnetic_atom": 0}, {"order": "the ground state's order (spins opposed in all of the Fe–Fe pairs at 2.98 Å, none at 3.14 Å and none at 6.28 Å)", "energy_meV_per_magnetic_atom": 2.1}, {"order": "spins opposed in all of the Fe–Fe pairs at 2.98 Å, none at 3.14 Å and 1/5 at 6.28 Å", "energy_meV_per_magnetic_atom": 9.4}, {"order": "spins opposed in none of the Fe–Fe pairs at 2.98 Å, none at 3.14 Å and 1/5 at 6.28 Å", "energy_meV_per_magnetic_atom": 11.2}]}, "ground_state": {"method": "r²SCAN", "program": "dft", "energy_above_hull_meV_per_atom": 59}, "notes_on_the_results": {"notes": ["By their coarse meshes of k-points, the list's energies can be several meV off.", "Spins are opposed in all of the Fe–Fe pairs at 2.92 Å and in none at 3.14 Å. The spins form (001) layers 2.9 to 6.3 Å apart, two up and two down.", "This is the lowest state found from 20 collinear starts. The list's distances and energies, per Fe, are from rougher runs with fewer k-points, on the structure relaxed from parallel spins. With the two compared states relaxed and with the full k-points, this state lies 6.6 meV per Fe below parallel spins. The list leaves out further states, from +48 up."]}}